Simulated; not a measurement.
{"title": "A matched pair for the selective deposition of Ru: RuO₄, with SiMe₂(nOct)(NMe₂) as the inhibitor, on Ru(0001) and on SiO₂", "precursor": "RuO₄ [ruthenium tetroxide]", "inhibitor": "SiMe₂(nOct)(NMe₂) [(dimethylamino)dimethyl(octyl)silane]", "co-reactant": "H₂ [hydrogen]", "series": ["Selective deposition: RuO₄ [ruthenium tetroxide], after each inhibitor, on two surfaces. The first is bare Ru(0001), and the second is amorphous SiO₂ with 4.1 OH per nm²"], "method": "Plane-wave PAW DFT, on periodic slabs. Learned potentials quenched any glass and proposed the poses and paths, and r²SCAN+rVV10 refined the lowest, so it gives the structures, bond lengths and charges. The other functionals' energies are single points on those structures, with hybrids only where the slab has a gap. A lower pose or path may exist, and only a few sorts of first reaction were searched. On a layer those were up to three sorts at what is left of the surface, and one attack on the inhibitor.", "known_errors": "Such calculations failed our test of whether they predict a measured selectivity. A kinetic rule, which we fixed beforehand, turned their energies into a call of growth on one surface, on the other, or with no selectivity. It was right for 22 of 50 published cases (44%), where always saying “no selectivity” is right for 25. Of the 25 selective cases it got 6 and had 3 backwards, and it called 9 of the other 25 selective. Where all the functionals agreed it was right for 19 of 38. On 24 further cases it got 11, as does that same guess. This tests the slabs, the energies and that rule together, and says nothing of any one energy's accuracy. The simpler comparisons of rates that are given here weren't tested themselves, and neither they nor the methods' agreement should be read as a forecast of whether or where a film grows. Each surface is one small, ideal patch, which is taken to stay as it is. A rate is that of the most reactive site that was found, however scarce, so a face with few such sites can seem as reactive as one with many. Steps, grain boundaries, dirt, later reactions, the precursor's decomposition in the gas and the growth of nuclei are left out, so a ratio of first steps' rates isn't a film's selectivity. This method's transition states missed our check against measurements: r²SCAN+rVV10 put 18 of 19, mostly of small molecules on silicon and metals, lower against the gas than experiments do, and was off by 0.38 eV on average (76% of their mean size, or 3.7 decades in a rate at 250 °C), and rev-vdW-DF2 by 0.30 eV (59%). A second check judged r²SCAN+rVV10's mean errors by pass marks that we fixed beforehand. Its measurements are mostly of small molecules, and its desorptions mostly of weakly bound ones, near 200 K. The 55 free-energy barriers to desorption from metals were 22% off, mostly too high, which passes, but is no better than guessing one value for all (rev-vdW-DF2 was 30% off, mostly too low, and misses). Without Au and Ag r²SCAN+rVV10's error is 32%, which would miss. The 31 on bare oxides and graphite were 18% off, which passes (rev-vdW-DF2 was 29% off, and misses). The 20 prefactors of desorption were 1.5 decades off, mostly too high, which only just passes, but is no better than guessing one value for all. The 16 free-energy barriers to a first reaction on metals were 26% off, mostly too low, which misses (rev-vdW-DF2 was 26% off, mostly too low, and misses). The 14 free-energy barriers to a layer's decomposition on metals were 51% off, mostly too high, which misses, and is no better than guessing one value for all (rev-vdW-DF2 was 50% off, and misses). The worst was four times too high, in a perfect layer that left its fragments no free site, and 3 more layers gave no value. The 10 chances that a precursor reacts at a collision were 4.2 decades off, too high in 8, which misses, and is no better than guessing one value for all (rev-vdW-DF2 was 4.0 decades off, too high in 8, and misses). About half of those references are our estimates from the dose that saturates a face, whereas the calculation is for its best site. The 12 chances that H₂ or CH₄ reacts at a collision with a metal were 1.6 decades off, too high in 12, which passes (rev-vdW-DF2 was 1.0 decades off, too high in 10, and passes). The 43 full layers' densities were 27% off, which misses. On metals the outcome was right for 42 of 43 molecules that react on heating, and 18 of 27 that leave whole, which misses. Another 5 of its slowest cases hadn't ended. No rate was checked for a precursor of Mo, Ru or Hf, on a native oxide, or for any precursor on a layer. The SiO₂ slab isn't in its lowest form. The values here count from the slab as it was prepared, unless they say otherwise.", "definitions": "Energies are electronic ones, in eV, with no zero-point term. A binding energy, a top and a reaction energy count from the surface and the molecule apart, and are negative where they lie lower. A reaction's top is its highest saddle, or what stands in for one, and its products may lie higher still. Its barrier is that top above the whole molecule's bound state, as it's given. No barrier was searched between that state and the gas or a path's start, so the desorption barrier is taken as the binding's size. A reaction's values are those of the site where its path was followed, and its product may lie lower at another. A table of the fastest reaction's rates takes each method's own fastest at each temperature. But on a layer each reaction's way in from the gas was followed too, and gives the top where it's the harder step. A layer's loss counts from the intact layer, with any co-reactant apart. It's that of one of the better-held molecules, so a weaker one may go sooner, and the last ones later. A method that has no value for it is given r²SCAN+rVV10's in the fates. Those and the uptakes are a freshly dosed layer's, before any co-reactant. A star marks what is bound to the surface, and ·H a molecule or ligand that has taken up a hydrogen.", "rates": {"about": "Rates are by transition-state theory, from each named method's energies on r²SCAN+rVV10's structures, with a value for each temperature. The spread is the range of the methods' logarithms. rev-vdW-DF2 and optB88-vdW are close kin, so their agreement shows little. Gases are ideal, with their translation, rigid rotation, symmetry number and spin. Calculated vibrations are r²SCAN+rVV10's harmonic ones, of the whole molecule and of the surface's light atoms that it engages. A small imaginary one counts as real, and any under 50 cm⁻¹ is raised to that. Vibrations from the clean face are r²SCAN+rVV10's harmonic ones for the same sort of state without the inhibitor, so they leave out any entropy that crowding takes. Estimated vibrations come from a rule of ours, which turns a gas's rigid motions into soft vibrations and is fitted to calculated ones, so their prefactors are only typical ones. On 919 calculated states, most of them outside that fit, it misses the free energy's thermal part by 12% on average (about 13-fold in a rate at 280 °C), and by far more with bulky ligands, so it's shifted to match a like calculated state where there is one. Every site is taken to cover 0.2 nm², to match the calculated one, to ignore its neighbours and to trap each molecule that strikes it while it's empty. Desorption follows from that by detailed balance. “At once” marks a constant over kT/h, about 10¹³ s⁻¹, where this theory fails and no spread is given. A reaction's rate is how fast an unreacted site is converted for good, if that were its only reaction. A product can fall back until its by-product leaves, or until a further step uses it up, which is assumed to take a second. Only the time that a site spends unreacted is counted, so a rate can exceed that step's. A reaction with no barrier, whose product lies below the bound molecule, is taken straight from the gas, with no wait as that molecule, so its rate is an upper limit. A layer's group that leaves as a molecule counts as lost only once it's in the gas. An H atom that splits off an arriving molecule on a metal is assumed not to return. The rate includes the wait for a molecule, so it can't exceed the collisions, and methods that all reach that limit may still differ on the barrier. Tunnelling, other conformers and a weakly bound molecule's free gliding are left out, so the spread isn't the whole error. These are single steps on an ideal face, and not rates of growth.", "celsius": [150, 250, 350], "pressures_Pa": {"precursor": 10, "inhibitor": 100, "co-reactant": 100}}, "surfaces": {"Ru(0001)": {"is": "bare Ru(0001)", "work_function_eV": {"r²SCAN+rVV10": 5.15}}, "SiO₂": {"is": "amorphous SiO₂ with 4.1 OH per nm²", "note": "This is one patch of 1.5 nm² of one glass, whose sites differ from each other and from other patches'. It has strained small rings, and hollows about 5 Å deep.", "slab's_band_edges_from_the_vacuum_eV": {"r²SCAN+rVV10": {"highest_filled": -8.15, "lowest_empty": -1.93}, "HSE06-D3(BJ)": {"highest_filled": -9.09, "lowest_empty": -1.75}}}}, "precursor_on_the_clean_surfaces": {"Ru(0001)": {"cell": "1.01 nm², 64 atoms before the gas, 3×3 k-points and 540 eV", "doubts": ["Some of these results are doubtful; see the notes after them."], "whole_molecule": {"held_by": "9 bonds between its O and the face's Ru and 1 bond between its Ru and the face's Ru", "shortest_distances_Å": {"its O to the face's Ru": 2.13, "its Ru to the face's Ru": 2.78}, "its_most_stretched_bond": "Ru–O, by 17%", "bader_charge_of_the_bound_molecule_e": -1.9, "binding_energy_eV": {"r²SCAN+rVV10": -4.76, "rev-vdW-DF2": -4.09, "optB88-vdW": -4.15, "spread": "0.67 eV (14%)"}, "vibrations": "calculated", "desorption": {"log10_prefactor_per_second_at_250_C": 16.8, "log10_rate_constant_per_second": {"r²SCAN+rVV10": [-39.2, -28.5, -21.2], "rev-vdW-DF2": [-31.1, -21.9, -15.7], "optB88-vdW": [-31.9, -22.5, -16.2], "spread": [8.1, 6.6, 5.5]}}}, "fastest_reaction_by_r²SCAN+rVV10_at_250_C": {"equation": "RuO₄ → RuO₃* + O*", "doubts": ["Some of these results are doubtful; see the notes after them."], "sort": "scission of its Ru–O bond", "lengths_at_its_top_Å": {"Ru–O, parting": 2.31}, "bader_charge_of_the_gas's_atoms_at_its_end_e": -2.4, "barrier_eV": "Its top lies below the bound state that is given.", "top_eV": {"r²SCAN+rVV10": -5.26, "rev-vdW-DF2": -4.54, "optB88-vdW": -4.56, "spread": "0.72 eV (14%)"}, "reaction_energy_eV": {"r²SCAN+rVV10": -5.64, "rev-vdW-DF2": -4.83, "optB88-vdW": -4.86, "spread": "0.81 eV (14%)"}, "vibrations": "calculated", "notes_on_the_results": {"doubts": ["One of its bonds parts where no saddle was located, so its saddle is that of another stage.", "Its reaction energy is that of a lower form of the product, to which no way was calculated."]}}, "log10_rate_of_the_fastest_reaction_per_site_per_second": {"r²SCAN+rVV10": [4.3, 4.3, 4.2], "rev-vdW-DF2": [4.3, 4.3, 4.2], "optB88-vdW": [4.3, 4.3, 4.2], "spread": [0.0, 0.0, 0.0]}, "notes_on_the_results": {"doubts": ["The search for poses also met a reacted state (RuO₄ → RuO₂* + O* + O*) at about -6.7 eV in r²SCAN+rVV10, below the bound molecule and every product on the surface that is given. No path to it is given, so the molecule may be held more firmly than these values and rates suggest.", "One of its paths starts from a minimum at about -5.3 eV in r²SCAN+rVV10, which lies below the bound molecule but wasn't counted as whole. A molecule that settles there is held more firmly, and may face higher barriers, than is given."]}}, "SiO₂": {"cell": "1.45 nm², 101 atoms before the gas, 1×1 k-points and 540 eV", "whole_molecule": {"held_by": "no bond or hydrogen bond, going by distances", "shortest_distances_Å": {"its Ru to the face's O": 3.24}, "bader_charge_of_the_bound_molecule_e": -0.02, "binding_energy_eV": {"r²SCAN+rVV10": -0.64, "rev-vdW-DF2": -0.49, "optB88-vdW": -0.7, "HSE06-D3(BJ)": -0.7, "ωB97M-V": -0.62, "spread": "0.21 eV (33%)"}, "vibrations": "calculated", "desorption": {"log10_prefactor_per_second_at_250_C": 15.2, "log10_rate_constant_per_second": {"r²SCAN+rVV10": [8.9, 10.1, 10.9], "rev-vdW-DF2": [10.6, 11.5, 12.1], "optB88-vdW": [8.2, 9.5, 10.4], "HSE06-D3(BJ)": [8.2, 9.6, 10.5], "ωB97M-V": [9.1, 10.3, 11.1], "spread": [2.4, 2.0, 1.7]}}}, "fastest_reaction_by_r²SCAN+rVV10_at_250_C": {"equation": "O–H* + RuO₄ → O–RuO₃(OH)*", "doubts": ["Some of these results are doubtful; see the notes after them."], "sort": "addition of the face's O–H to its oxo ligand", "lengths_at_its_top_Å": {"O–H, parting": 1.39, "H–O, forming": 1.07, "Ru–O, forming": 2.22}, "bader_charge_of_the_gas's_atoms_at_its_end_e": -0.1, "barrier_eV": {"r²SCAN+rVV10": 1.28, "rev-vdW-DF2": 1.2, "optB88-vdW": 1.24, "HSE06-D3(BJ)": 1.5, "ωB97M-V": 1.59, "spread": "0.39 eV (30%)"}, "top_eV": {"r²SCAN+rVV10": 0.64, "rev-vdW-DF2": 0.71, "optB88-vdW": 0.53, "HSE06-D3(BJ)": 0.81, "ωB97M-V": 0.97, "spread": "0.44 eV (69%)"}, "reaction_energy_eV": {"r²SCAN+rVV10": 0.51, "rev-vdW-DF2": 0.62, "optB88-vdW": 0.41, "HSE06-D3(BJ)": 0.64, "ωB97M-V": 0.67, "spread": "0.26 eV (51%)"}, "vibrations": "calculated", "log10_prefactor_per_second_at_250_C": 11.0, "notes_on_the_results": {"doubts": ["By r²SCAN+rVV10 at 250 °C its product mostly falls back, so its rate rests on the assumed further step, and would be higher if that is quicker."]}}, "log10_rate_of_the_fastest_reaction_per_site_per_second": {"r²SCAN+rVV10": [-19.1, -17.8, -16.9], "rev-vdW-DF2": [-20.4, -18.8, -17.7], "optB88-vdW": [-17.9, -16.8, -16.0], "HSE06-D3(BJ)": [-20.7, -19.1, -17.9], "ωB97M-V": [-21.1, -19.4, -18.2], "spread": [3.2, 2.6, 2.2]}}}, "inhibitor_on_the_clean_surfaces": {"Ru(0001)": {"cell": "1.57 nm², 100 atoms before the gas, 3×3 k-points and 510 eV", "doubts": ["Some of these results are doubtful; see the notes after them."], "whole_molecule": {"held_by": "1 bond between its N and the face's Ru", "shortest_distances_Å": {"its N to the face's Ru": 2.34}, "its_most_stretched_bond": "Si–N, by 5%", "bader_charge_of_the_bound_molecule_e": -0.01, "binding_energy_eV": {"r²SCAN+rVV10": -2.42, "rev-vdW-DF2": -1.87, "optB88-vdW": -2.05, "spread": "0.55 eV (23%)"}, "vibrations": "calculated", "desorption": {"log10_prefactor_per_second_at_250_C": 21.5, "log10_rate_constant_per_second": {"r²SCAN+rVV10": [-8.2, -2.5, 1.4], "rev-vdW-DF2": [-1.7, 2.8, 5.8], "optB88-vdW": [-3.8, 1.0, 4.3], "spread": [6.5, 5.3, 4.4]}}}, "fastest_reaction_by_r²SCAN+rVV10_at_250_C": {"equation": "SiMe₂(nOct)(NMe₂) → C₁₂H₂₈NSi* + H*, by C–H scission", "doubts": ["Some of these results are doubtful; see the notes after them."], "sort": "scission of one of its C–H bonds", "lengths_at_its_top_Å": {"C–H, parting": 1.45}, "bader_charge_of_the_gas's_atoms_at_its_end_e": -0.63, "barrier_eV": {"r²SCAN+rVV10": 0.3, "rev-vdW-DF2": 0.32, "optB88-vdW": 0.46, "spread": "0.16 eV (53%)"}, "top_eV": {"r²SCAN+rVV10": -2.12, "rev-vdW-DF2": -1.55, "optB88-vdW": -1.59, "spread": "0.57 eV (27%)"}, "reaction_energy_eV": {"r²SCAN+rVV10": -2.94, "rev-vdW-DF2": -2.38, "optB88-vdW": -2.39, "spread": "0.56 eV (19%)"}, "vibrations": "calculated", "log10_prefactor_per_second_at_250_C": 12.2, "notes_on_the_results": {"doubts": ["On its path the molecule comes near its periodic image, so the values include that contact.", "Its reaction energy is that of a lower form of the product, to which no way was calculated."]}}, "log10_rate_of_the_fastest_reaction_per_site_per_second": {"r²SCAN+rVV10": [5.2, 5.2, 5.2], "rev-vdW-DF2": [5.2, 5.2, 5.2], "optB88-vdW": [5.2, 5.2, 5.2], "spread": [0.0, 0.0, 0.0]}, "other_reactions": [{"equation": "SiMe₂(nOct)(NMe₂) → SiMe₂(nOct)* + NMe₂*", "doubts": ["Some of these results are doubtful; see the notes after them."], "r²SCAN+rVV10": {"reaction_energy_eV": -2.94}, "notes_on_the_results": {"doubts": ["No path was found.", "On its path the molecule comes near its periodic image, so the values include that contact.", "Its reaction energy is that of a lower form of the product, to which no way was calculated."]}}], "notes_on_the_results": {"doubts": ["The bound molecule comes within 2.7 Å of its periodic image, so its energy includes that contact."]}}, "SiO₂": {"cell": "2.90 nm², 202 atoms before the gas, 1×1 k-points and 540 eV", "doubts": ["Some of these results are doubtful; see the notes after them."], "whole_molecule": {"held_by": "1 hydrogen bond between its N and the face's H", "shortest_distances_Å": {"its N to the face's H": 1.51}, "its_most_stretched_bond": "Si–N, by 4%", "bader_charge_of_the_bound_molecule_e": 0.14, "binding_energy_eV": {"r²SCAN+rVV10": -1.35, "rev-vdW-DF2": -1.29, "optB88-vdW": -1.67, "HSE06-D3(BJ)": -1.47, "ωB97M-V": -1.33, "spread": "0.38 eV (28%)"}, "vibrations": "calculated", "desorption": {"log10_prefactor_per_second_at_250_C": 20.0, "log10_rate_constant_per_second": {"r²SCAN+rVV10": [4.8, 7.7, 9.7], "rev-vdW-DF2": [5.5, 8.3, 10.1], "optB88-vdW": [1.0, 4.6, 7.1], "HSE06-D3(BJ)": [3.3, 6.5, 8.7], "ωB97M-V": [5.0, 7.9, 9.8], "spread": [4.5, 3.7, 3.0]}}}, "fastest_reaction_by_r²SCAN+rVV10_at_250_C": {"equation": "O–H* + SiMe₂(nOct)(NMe₂) → O–SiMe₂(nOct)* + HNMe₂", "doubts": ["Its top is the highest structure on the lowest way through all that DFT's search calculated, and may be no true saddle.", "Some of these results are doubtful; see the notes after them."], "sort": "exchange of its NMe₂ with the face's O–H", "lengths_at_its_top_Å": {"O–H, parting": 1.89, "H–N, forming": 1.03, "Si–O, forming": 2.22}, "barrier_eV": {"r²SCAN+rVV10": 0.7, "rev-vdW-DF2": 0.7, "optB88-vdW": 0.63, "HSE06-D3(BJ)": 0.77, "ωB97M-V": 0.57, "spread": "0.20 eV (29%)"}, "top_eV": {"r²SCAN+rVV10": -0.65, "rev-vdW-DF2": -0.59, "optB88-vdW": -1.04, "HSE06-D3(BJ)": -0.7, "ωB97M-V": -0.76, "spread": "0.45 eV (69%)"}, "reaction_energy_with_the_by_product_in_the_gas_eV": {"r²SCAN+rVV10": -1.1, "rev-vdW-DF2": -1.0, "optB88-vdW": -1.26, "HSE06-D3(BJ)": -1.2, "ωB97M-V": -1.14, "spread": "0.26 eV (24%)"}, "the_same_with_the_product_settled_to_a_lower_form_which_the_rates_do_not_use_eV": {"r²SCAN+rVV10": -1.21, "rev-vdW-DF2": -1.09, "optB88-vdW": -1.4, "HSE06-D3(BJ)": -1.31, "ωB97M-V": -1.27, "spread": "0.31 eV (26%)"}, "desorption_barrier_of_the_by_product_eV": {"r²SCAN+rVV10": 0.51, "rev-vdW-DF2": 0.46, "optB88-vdW": 0.67, "HSE06-D3(BJ)": 0.49, "ωB97M-V": 0.55, "spread": "0.21 eV (41%)"}, "vibrations": "calculated", "log10_prefactor_per_second_at_250_C": 11.6, "notes_on_the_results": {"doubts": ["An approximate top stands in for its transition state, so its rate is rough."]}}, "log10_rate_of_the_fastest_reaction_per_site_per_second": {"r²SCAN+rVV10": [1.8, 1.3, 0.5], "rev-vdW-DF2": [1.5, 0.7, 0.1], "optB88-vdW": [2.7, 4.3, 3.6], "HSE06-D3(BJ)": [1.1, 1.7, 0.9], "ωB97M-V": [3.3, 2.3, 1.4], "spread": [2.2, 3.6, 3.5]}, "notes_on_the_results": {"doubts": ["The bound molecule comes within 2.9 Å of its periodic image, so its energy includes that contact."]}}}, "inhibitor_layers": {"Ru(0001)": {"form": "a layer of SiC₁₂H₂₈N from SiMe₂(nOct)(NMe₂), held by C–Ru and N–Ru bonds (SiMe₂(nOct)(NMe₂) → SiC₁₂H₂₈N* + ½ H₂)", "molecules_in_the_cell": 3, "molecules_per_nm2": 1.9, "height_Å": 9.3, "bonds_to_the_face": {"C–Ru": {"for_each_molecule": 3.0, "mean_Å": 2.22}, "N–Ru": {"for_each_molecule": 1.0, "mean_Å": 2.31}, "Si–Ru": {"for_each_molecule": 0.3, "mean_Å": 2.39}}, "share_of_the_face_hidden_from_above": 0.95, "widest_opening_from_above_Å": 1.7, "widest_opening_with_one_missing_Å": 2.0, "energy_of_adding_the_first_eV": {"r²SCAN+rVV10": -2.52, "rev-vdW-DF2": -2.01, "optB88-vdW": -2.1, "spread": "0.51 eV (20%)"}, "loss_by_heat": {"doubts": ["Only the scission of one of each molecule's Si–C bonds was searched. Its other bonds may part far sooner.", "Some of these results are doubtful; see the notes after them."], "top_eV": {"r²SCAN+rVV10": 0.3, "rev-vdW-DF2": 0.27, "optB88-vdW": 0.36, "spread": "0.09 eV (30%)"}, "reaction_energy_eV": {"r²SCAN+rVV10": 0.1, "rev-vdW-DF2": 0.1, "optB88-vdW": 0.2, "spread": "0.10 eV (100%)"}, "vibrations": "calculated and estimated", "log10_rate_of_crossing_its_top_per_molecule_per_second": {"r²SCAN+rVV10": [9.7, 10.3, 10.8], "rev-vdW-DF2": [10.0, 10.6, 11.0], "optB88-vdW": [8.9, 9.7, 10.3], "spread": [1.1, 0.9, 0.7]}, "notes_on_the_results": {"doubts": ["By r²SCAN+rVV10 at 250 °C its product mostly falls back, so its rate of crossing is an upper limit on its decomposing by this path.", "In C₁₂H₂₈NSi* → CH₂* + C₁₁H₂₆NSi* nothing was followed to the gas. Its products lie where the path ended, which may be far above their lowest places. So the molecule may decompose nearly as fast as it crosses that top.", "Of the layer's molecules, 1 broke further as it was packed. Only the others were tried, and the best held of those where the better-held half has none."]}}, "notes_on_the_results": {"doubts": ["In the layer with a hole other bonds changed as DFT relaxed it (1 Si–C parted), which its energy includes."]}}, "SiO₂": {"form": "a layer of SiC₁₀H₂₃ from SiMe₂(nOct)(NMe₂), held by Si–O bonds, in place of some of the face's H (SiMe₂(nOct)(NMe₂) + H* → SiC₁₀H₂₃* + C₂H₇N)", "molecules_in_the_cell": 4, "molecules_per_nm2": 2.8, "height_Å": 10.0, "bonds_to_the_face": {"Si–O": {"for_each_molecule": 1.0, "mean_Å": 1.67}}, "share_of_the_face_hidden_from_above": 0.99, "widest_opening_from_above_Å": 0.6, "widest_opening_with_one_missing_Å": 3.1, "face's_protons_left_in_the_cell": {"O–H": 2}, "energy_of_adding_the_first_eV": {"r²SCAN+rVV10": -1.47, "rev-vdW-DF2": -1.38, "optB88-vdW": -1.76, "HSE06-D3(BJ)": -1.64, "ωB97M-V": -1.55, "spread": "0.38 eV (26%)"}, "loss_by_heat": {"equation": "C₁₀H₂₃OSi* + H* → C₁₀H₂₄OSi", "doubts": ["Some of these results are doubtful; see the notes after them."], "top_eV": {"r²SCAN+rVV10": 2.11, "rev-vdW-DF2": 2.0, "optB88-vdW": 2.07, "HSE06-D3(BJ)": 2.16, "ωB97M-V": 2.12, "spread": "0.16 eV (8%)"}, "reaction_energy_with_the_by_product_in_the_gas_eV": {"r²SCAN+rVV10": 3.26, "rev-vdW-DF2": 3.15, "optB88-vdW": 3.68, "HSE06-D3(BJ)": 3.35, "ωB97M-V": 3.38, "spread": "0.53 eV (16%)"}, "vibrations": "calculated", "log10_rate_per_molecule_per_second": {"r²SCAN+rVV10": [-17.4, -10.2, -5.4], "rev-vdW-DF2": [-16.1, -9.2, -4.6], "optB88-vdW": [-22.4, -14.2, -8.7], "HSE06-D3(BJ)": [-18.4, -11.0, -6.1], "ωB97M-V": [-18.9, -11.4, -6.3], "spread": [6.3, 5.0, 4.1]}, "notes_on_the_results": {"doubts": ["Its saddle is that of one stage of the reaction, and wasn't joined to the reactants and the product, so a higher one may lie on the way.", "The step C₁₀H₂₃OSi* + H* → C₁₀H₂₄OSi uses up a cell's 2 remaining acidic H, so by itself it can take at most 2 of its 4 molecules, and only thins the layer.", "The layer is crowded, in that its weakest molecule gains 0.5 eV less than a lone one in r²SCAN+rVV10. Any one molecule's loss can relieve that, so a fast loss may only thin the layer."]}}, "loss_by_H₂": {"equation": "C₁₀H₂₃Si* + H₂ → C₁₀H₂₄Si + H*", "doubts": ["Some of these results are doubtful; see the notes after them."], "top_eV": {"r²SCAN+rVV10": 2.41, "rev-vdW-DF2": 2.35, "optB88-vdW": 2.4, "HSE06-D3(BJ)": 2.43, "ωB97M-V": 2.52, "spread": "0.17 eV (7%)"}, "reaction_energy_with_the_by_product_in_the_gas_eV": {"r²SCAN+rVV10": 1.95, "rev-vdW-DF2": 1.89, "optB88-vdW": 2.49, "HSE06-D3(BJ)": 1.96, "ωB97M-V": 2.16, "spread": "0.60 eV (31%)"}, "vibrations": "calculated", "log10_rate_per_molecule_per_second": {"r²SCAN+rVV10": [-25.6, -20.1, -16.3], "rev-vdW-DF2": [-25.0, -19.5, -15.8], "optB88-vdW": [-25.5, -20.0, -16.2], "HSE06-D3(BJ)": [-25.8, -20.2, -16.4], "ωB97M-V": [-26.9, -21.1, -17.2], "spread": [1.9, 1.6, 1.4]}, "notes_on_the_results": {"doubts": ["On its path the molecule comes near its periodic image, so the values include that contact.", "The layer is crowded, in that its weakest molecule gains 0.5 eV less than a lone one in r²SCAN+rVV10. Any one molecule's loss can relieve that, so a fast loss may only thin the layer."]}}}}, "precursor_on_a_full_layer": {"Ru(0001)": {"note": "These take the layer as given, though r²SCAN+rVV10 doesn't show it to stay at 150 or 250 or 350 °C.", "cell": "1.57 nm², with 226 atoms in the slab and its layer, 2×2 k-points and a cutoff of 540 eV", "doubts": ["Some of these results are doubtful; see the notes after them."], "not_searched": ["No further reaction was searched, since in the learned potential the precursor reacts freely with the face itself."], "whole_molecule": {"held_by": "the charge that it has traded with the surface, with no bond or hydrogen bond, going by distances", "shortest_distances_Å": {"its O to an inhibitor's H": 2.22}, "height_of_its_Ru_above_the_undisturbed_layer's_highest_heavy_atom_Å": -4.2, "bader_charge_of_the_bound_molecule_e": -0.73, "binding_energy_eV": {"r²SCAN+rVV10": -1.19, "rev-vdW-DF2": -0.91, "optB88-vdW": -1.36, "spread": "0.45 eV (38%)"}, "vibrations": "estimated", "desorption": {"log10_prefactor_per_second_at_250_C": 15.4, "log10_rate_constant_per_second": {"r²SCAN+rVV10": [2.6, 5.1, 6.7], "rev-vdW-DF2": [5.8, 7.7, 8.9], "optB88-vdW": [0.5, 3.4, 5.3], "spread": [5.3, 4.3, 3.6]}}}, "fastest_reaction_by_r²SCAN+rVV10_at_250_C": {"equation": "RuO₄ → RuO₃* + O*", "doubts": ["Some of these results are doubtful; see the notes after them."], "sort": "scission of its Ru–O bond", "lengths_at_its_top_Å": {"Ru–O, parting": 2.36}, "barrier_eV": "Its top lies below the bound state that is given.", "top_eV": {"r²SCAN+rVV10": -5.38, "rev-vdW-DF2": -4.64, "optB88-vdW": -4.84, "spread": "0.74 eV (14%)"}, "vibrations": "from the clean face and estimated", "notes_on_the_results": {"doubts": ["Its saddle wasn't followed down to the reactants and the products."]}}, "log10_rate_of_the_fastest_reaction_per_site_per_second": {"r²SCAN+rVV10": [4.3, 4.3, 4.2], "rev-vdW-DF2": [4.3, 4.3, 4.2], "optB88-vdW": [4.3, 4.3, 4.2], "spread": [0.0, 0.0, 0.0]}, "notes_on_the_results": {"doubts": ["The bound precursor is partly or wholly an ion, with no bond to the face or the layer. Such ions repel, so this binding holds only for about one to a cell, and doesn't show that they would fill the sites. No hybrid checked that transfer of charge, which semilocal functionals tend to overstate.", "The search moved inhibitors by up to 2.0 Å across the face, and the energies include that. No barrier to those moves was calculated, so the layer may block more than this shows."]}}, "SiO₂": {"cell": "1.45 nm², with 233 atoms in the slab and its layer, 1×1 k-points and a cutoff of 540 eV", "whole_molecule": {"held_by": "no bond or hydrogen bond, going by distances", "shortest_distances_Å": {"its O to an inhibitor's H": 2.44}, "height_of_its_Ru_above_the_undisturbed_layer's_highest_heavy_atom_Å": -3.9, "bader_charge_of_the_bound_molecule_e": -0.09, "binding_energy_eV": {"r²SCAN+rVV10": -0.66, "rev-vdW-DF2": -0.48, "optB88-vdW": -0.68, "HSE06-D3(BJ)": -0.63, "spread": "0.20 eV (30%)"}, "vibrations": "estimated", "desorption": {"log10_prefactor_per_second_at_250_C": 15.4, "log10_rate_constant_per_second": {"r²SCAN+rVV10": [8.9, 10.2, 11.0], "rev-vdW-DF2": [11.0, 11.8, 12.4], "optB88-vdW": [8.6, 9.9, 10.8], "HSE06-D3(BJ)": [9.3, 10.5, 11.2], "spread": [2.4, 1.9, 1.6]}}}, "fastest_reaction_by_r²SCAN+rVV10_at_250_C": {"equation": "[C₁₀H₂₂Si]H* + RuO₄ → [C₁₀H₂₂Si]ORuO₂(OH)*, where the inhibitor's group is in square brackets", "sort": "an attack at a C–H bond of the inhibitor's, whose carbon is bonded to C", "lengths_at_its_top_Å": {"C–H, parting": 1.41, "H–O, forming": 1.17, "C–O, forming": 2.53}, "barrier_eV": {"r²SCAN+rVV10": 1.1, "rev-vdW-DF2": 1.03, "optB88-vdW": 1.09, "HSE06-D3(BJ)": 1.08, "spread": "0.07 eV (6%)"}, "top_eV": {"r²SCAN+rVV10": 0.45, "rev-vdW-DF2": 0.54, "optB88-vdW": 0.41, "HSE06-D3(BJ)": 0.45, "spread": "0.13 eV (29%)"}, "vibrations": "calculated and estimated", "log10_prefactor_per_second_at_250_C": 12.4, "notes_on_the_results": {"doubts": ["The search met a form of the layer that lies 0.17 eV below the one that it was given, and its energies count from that."]}}, "log10_rate_of_the_fastest_reaction_per_site_per_second": {"r²SCAN+rVV10": [-3.8, -2.9, -2.5], "rev-vdW-DF2": [-5.0, -4.1, -5.1], "optB88-vdW": [-3.5, -2.8, -3.9], "HSE06-D3(BJ)": [-3.9, -3.0, -2.3], "spread": [1.5, 1.3, 2.8]}, "other_reactions": [{"equation": "O–H* + RuO₄ → O–RuO₃(OH)*", "doubts": ["Some of these results are doubtful; see the notes after them."], "r²SCAN+rVV10": {"top_eV": 1.13}, "notes_on_the_results": {"doubts": ["At 250 °C its product mostly falls back.", "Its saddle wasn't followed down to the reactants and the products."]}}]}}, "precursor_on_a_layer_with_one_molecule_missing": {"Ru(0001)": {"note": "These take the layer as given, though r²SCAN+rVV10 doesn't show it to stay at 150 or 250 or 350 °C.", "cell": "1.57 nm², with 184 atoms in the slab and its layer, 2×2 k-points and a cutoff of 540 eV", "not_searched": ["No further reaction was searched, since in the learned potential the precursor reacts freely with the face itself."], "whole_molecule": {"held_by": "bonding of its O to the face's Ru and bonding of its Ru to the face's Ru", "shortest_distances_Å": {"its O to the face's Ru": 1.92}, "height_of_its_Ru_above_the_undisturbed_layer's_highest_heavy_atom_Å": -2.8, "bader_charge_of_the_bound_molecule_e": -1.94, "binding_energy_eV": {"r²SCAN+rVV10": -4.35, "rev-vdW-DF2": -3.64, "optB88-vdW": -3.7, "spread": "0.71 eV (16%)"}, "vibrations": "estimated", "desorption": {"log10_prefactor_per_second_at_250_C": 17.7, "log10_rate_constant_per_second": {"r²SCAN+rVV10": [-33.9, -24.0, -17.3], "rev-vdW-DF2": [-25.5, -17.2, -11.6], "optB88-vdW": [-26.1, -17.7, -12.1], "spread": [8.4, 6.8, 5.7]}}}, "fastest_reaction_by_r²SCAN+rVV10_at_250_C": {"equation": "RuO₄ → its products* (Ru–O parted)", "doubts": ["Some of these results are doubtful; see the notes after them."], "sort": "the reaction of a pose as DFT relaxed it", "vibrations": "estimated", "notes_on_the_results": {"doubts": ["No barrier was found on the path to its product, so its rate is an upper limit.", "That nothing hinders its way from the gas is the learned potential's finding alone.", "The search met a form of the layer that lies 0.23 eV below the one that it was given, and its energies count from that."]}}, "log10_rate_of_the_fastest_reaction_per_site_per_second": {"r²SCAN+rVV10": [4.3, 4.3, 4.2], "rev-vdW-DF2": [4.3, 4.3, 4.2], "optB88-vdW": [4.3, 4.3, 4.2], "spread": [0.0, 0.0, 0.0]}, "other_reactions": [{"equation": "RuO₄ → RuO₃* + O*", "doubts": ["Some of these results are doubtful; see the notes after them."], "r²SCAN+rVV10": {"top_eV": -5.15}, "notes_on_the_results": {"doubts": ["Its saddle wasn't followed down to the reactants and the products.", "The search met a form of the layer that lies 0.23 eV below the one that it was given, and its energies count from that.", "The search took the layer to a still lower form. Relaxed alone in r²SCAN+rVV10, it lies 0.13 eV lower for the reaction's top and 0.12 eV lower for the products on the surface, and those energies count from it. No barrier to the layer's change was calculated."]}}], "notes_on_the_results": {"doubts": ["The search met a form of the layer that lies 0.23 eV below the one that it was given, and its energies count from that."]}}, "SiO₂": {"cell": "1.45 nm², with 200 atoms in the slab and its layer, 1×1 k-points and a cutoff of 540 eV", "whole_molecule": {"held_by": "no bond or hydrogen bond, going by distances", "shortest_distances_Å": {"its O to an inhibitor's H": 2.4}, "height_of_its_Ru_above_the_undisturbed_layer's_highest_heavy_atom_Å": -3.4, "bader_charge_of_the_bound_molecule_e": -0.06, "binding_energy_eV": {"r²SCAN+rVV10": -0.45, "rev-vdW-DF2": -0.38, "optB88-vdW": -0.57, "HSE06-D3(BJ)": -0.49, "spread": "0.19 eV (42%)"}, "vibrations": "estimated", "desorption": {"log10_prefactor_per_second_at_250_C": 15.4, "log10_rate_constant_per_second": {"r²SCAN+rVV10": [11.4, 12.2, 12.7], "rev-vdW-DF2": [12.2, 12.9, "at once"], "optB88-vdW": [10.0, 11.0, 11.7], "HSE06-D3(BJ)": [10.9, 11.8, 12.4], "spread": [2.2, 1.9, null]}}}, "fastest_reaction_by_r²SCAN+rVV10_at_250_C": {"equation": "[C₁₀H₂₂Si]H* + RuO₄ → [C₁₀H₂₂Si]ORuO₂(OH)*, where the inhibitor's group is in square brackets", "sort": "an attack at a C–H bond of the inhibitor's, whose carbon is bonded to C", "lengths_at_its_top_Å": {"C–H, parting": 1.4, "H–O, forming": 1.18, "C–O, forming": 2.61}, "barrier_eV": {"r²SCAN+rVV10": 0.99, "rev-vdW-DF2": 0.99, "optB88-vdW": 1.06, "HSE06-D3(BJ)": 0.97, "spread": "0.09 eV (9%)"}, "top_eV": {"r²SCAN+rVV10": 0.54, "rev-vdW-DF2": 0.61, "optB88-vdW": 0.49, "HSE06-D3(BJ)": 0.48, "spread": "0.13 eV (24%)"}, "vibrations": "calculated and estimated", "log10_prefactor_per_second_at_250_C": 12.5, "notes_on_the_results": {"doubts": ["The search met a form of the layer that lies 0.50 eV below the one that it was given, and its energies count from that."]}}, "log10_rate_of_the_fastest_reaction_per_site_per_second": {"r²SCAN+rVV10": [-4.8, -3.7, -3.3], "rev-vdW-DF2": [-5.6, -4.9, -5.9], "optB88-vdW": [-4.2, -3.7, -4.9], "HSE06-D3(BJ)": [-4.1, -3.1, -2.4], "spread": [1.5, 1.8, 3.5]}, "other_reactions": [{"equation": "O–H* + RuO₄ → O–RuO₃(OH)*", "doubts": ["Some of these results are doubtful; see the notes after them."], "r²SCAN+rVV10": {"top_eV": 0.78}, "notes_on_the_results": {"doubts": ["At 250 °C its product mostly falls back.", "Its saddle wasn't followed down to the reactants and the products.", "The search met a form of the layer that lies 0.50 eV below the one that it was given, and its energies count from that."]}}], "notes_on_the_results": {"doubts": ["The search met a form of the layer that lies 0.58 eV below the one that it was given, and its energies count from that.", "The precursor binds less strongly here than on the full layer. That layer's pose was tried here too, less the missing molecule, and did worse than there."]}}}, "comparison": {"about": "These are calculated steps on ideal slabs, and no forecast of whether or where a film grows, even where the methods agree. A rule that we built on such steps called 22 of 50 published cases of selective deposition rightly (44%), where always saying “no selectivity” gets 25. What follows comes from the same states as the rates above. The precursor's uptake is how often an empty site gains it for at least a second. Where the bound molecule stays that long, every collision is assumed to count, less any that a calculated saddle before that state turns back. Otherwise it's the collisions times the chance of its likeliest reaction that leaves its central atom there. It has a range where a product can fall back or carry that atom off, or where the whole molecule, if it ignored its neighbours, would fill most sites but leaves within a second, as the further step that uses that state up takes a second or no time. Where r²SCAN+rVV10 has a by-product leave within that second, its calculated exit is the further step, and gives no range. By our own criterion the inhibitor stays where a lone molecule takes the layer's form within 100 s at 100 Pa, and then can't return to the gas within a second. A form that loses an H to a metal, or an acidic one to a bare metallic nitride's N or a metal's adsorbed O (whose hop to the metal is assumed), stays instead unless it's over 0.2 eV uphill in free energy, with that H adsorbed or gone as H₂ at 0.1 Pa, and always where we lack the H's energy. The layer is then taken to be complete, unless heat removes one of its molecules, or takes one over the top of a scission on a metal (other than a β hydrogen's), within a second, which may only thin it, and the precursor then has no rate. Nor has it where a form that wouldn't last crosses such a top, or loses one of two fragments other than H, sooner than it returns to the gas. Otherwise, where no form stays the surface is taken to be clean, though a few molecules may still break there, and where only another form does, whose layer wasn't calculated, the precursor has no rate. A layer is full by our own cut-off on what a further molecule gains, and a missing molecule's site is as it was before the inhibitor came. Further bonds, cross-links and reactions of a molecule's leftover ligands are left out, and only a few sorts of loss were searched. A form that has given off a by-product is assumed not to return, though on a hydroxylated oxide it might, by taking a neighbouring OH's proton.", "the_inhibitor's_fate": {"Ru(0001)": {"note": "These leave out a possible way of decomposing, which wasn't searched.", "r²SCAN+rVV10": ["thins or decomposes", "thins or decomposes", "thins or decomposes"], "rev-vdW-DF2": ["thins or decomposes", "thins or decomposes", "thins or decomposes"], "optB88-vdW": ["thins or decomposes", "thins or decomposes", "thins or decomposes"]}, "SiO₂": {"r²SCAN+rVV10": ["stays", "stays", "stays"], "rev-vdW-DF2": ["stays", "stays", "stays"], "optB88-vdW": ["stays", "stays", "stays"], "HSE06-D3(BJ)": ["stays", "stays", "stays"], "ωB97M-V": ["stays", "stays", "stays"]}}, "log10_of_the_precursor's_uptake_on_Ru(0001)_over_that_on_SiO₂": {"without the inhibitor": {"r²SCAN+rVV10": ["11.3 to 23.4", "10.0 to 22.0", "9.1 to 21.1"], "rev-vdW-DF2": ["12.2 to 24.7", "10.7 to 23.1", "9.6 to 21.9"], "optB88-vdW": ["10.1 to 22.2", "9.0 to 21.1", "8.2 to 20.3"], "spread": [2.5, 2.0, 1.6]}}, "at_250_C": {"the inhibitor": "By r²SCAN+rVV10, on Ru(0001) the inhibitor thins or decomposes, and on SiO₂ it stays. On Ru(0001) heat breaks up a better-held molecule of the layer in very roughly 10^-10 s (C₁₂H₂₈NSi* → CH₂* + C₁₁H₂₆NSi*, +0.1 eV), though its fragments may rejoin. What that leaves can differ from the calculated gap. On Ru(0001) 1 of the layer's 3 molecules broke further as it was packed. On SiO₂ the inhibitor's own barrier is rough, as its top is no saddle. On SiO₂ one more molecule would still lower the free energy, by up to 0.5 eV, so a real layer may be denser, and may block better.", "without the inhibitor": "By r²SCAN+rVV10, on Ru(0001) the precursor binds by 4.8 eV and stays, and is assumed to be taken up at every collision, which is an upper limit, as any barrier on its way in is left out. On SiO₂ the precursor is taken up by reacting (O–H* + RuO₄ → O–RuO₃(OH)*), at under 10^-10 s⁻¹, or at about 10^-6 s⁻¹ if that product, which can fall back, is used up at once. Its calculated uptake is at least tenfold faster on Ru(0001) by all 3 methods."}}, "run_times": {"about": "Measured hours of all the calculations that this pair draws on, most of which other records share. A card is a GPU.", "programs": ["dft", "dft", "PET-MAD-S 1.6.0", "dft-python", "simple-dftd3 1.7"], "r²SCAN+rVV10": {"core_hours": 4483.52}, "rev-vdW-DF2": {"core_hours": 319.12}, "optB88-vdW": {"core_hours": 269.12}, "HSE06-D3(BJ)": {"core_hours": 179.76, "card_hours": 0.04}, "ωB97M-V": {"core_hours": 313.96, "card_hours": 0.08}, "searches, and other runs": {"core_hours": 1002.47, "card_hours": 0.23}}}